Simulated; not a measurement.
{"formula": "TmCo3B2", "space_group": "P6/mmm", "property": "surface energy and work function", "of": {"face": "(0 0 0 1)", "termination": "half a plane of Co, with TmB2 at 1.46 Å beneath it as cut"}, "method": {"name": "r²SCAN on a slab", "program": "our DFT code", "known_error": "In our r²SCAN tests on four faces of Fe and Ni, work functions were 0.25 to 1.0 eV too low, and Fe's mean surface energy matched measurement; other magnets' are untested."}, "notes": ["The slab was started in the crystal's magnetic order, and no other was tried at the face.", "The surface stress is rough: in our test on one face of a metal, it went from 0.8 to 1.9 N/m with the mesh and the thickness.", "The moments are sizes, for each element's outermost atoms, however deep those lie. Each is within a sphere whose radius is about 0.4 of its atom's shortest bond, so a change in that bond at the face changes the value by that alone.", "The cut leaves half of one plane on each side, and a face that ends in a whole plane can have very different values.", "The cut breaks 27.9 Co–B (2.05 Å), 27.9 Tm–Co (2.89 Å), 9.3 Co–Co (2.49 Å) and 4.6 Tm–Tm (2.93 Å) bonds per nm², for the two new faces together.", "The slab is bare and stoichiometric. A learned potential (PET-OMat) chose its cut and starting positions, from which r²SCAN relaxed it. A reconstruction may have been missed, and no other thickness was tried.", "The remaining notes are on the crystal's structure and ground state.", "Tm is calculated as trivalent, with its 4f electrons held in the core, so their moment and levels are left out. Its PAW file is pslibrary's, regenerated with an added f projector that was set by agreement with VASP.", "r²SCAN puts the magnetic metals Cr, Fe and Co too low in energy beside many of their compounds, so one that has been made can seem unstable, most of all where that element is among its competing phases.", "r²SCAN can give a metal moments that are too large, or that the real one lacks, and can choose the wrong order."], "values": {"surface_energy_J_per_m2": 2.75, "work_function_eV": 4.09, "tensile_surface_stress_averaged_over_directions_N_per_m": 1.1, "outer_atoms_move_out_from_slab_middle_A": {"Co": {"least": -0.41, "greatest": -0.29}}, "moment_within_spheres_of_topmost_atoms_μB": {"Co": {"least": 0.95, "greatest": 1.5}}, "their_moment_within_spheres_in_the_crystal_μB": {"Co": 0.5}}, "structure": {"cell": {"a": 4.984, "c": 2.927}, "sites": [["Tm", "1a", 0, 0, 0], ["Co", "3g", 0.5, 0, 0.5], ["B", "2c", "1/3", "2/3", 0]], "relaxed_in": "r²SCAN", "starting_structure": "a measured one from the Crystallography Open Database", "slab": {"atoms": 48, "thickness_A": 11.7, "surface_cell": {"a": 4.99, "b": 8.63, "gamma": 90.0}}}, "ground_state": {"method": "r²SCAN", "program": "our DFT code", "energy_above_hull_meV_per_atom": 8, "magnetic_order_without_4f_moments": "ferrimagnetic", "kind_of_order_is_decided_in_this_method": false}, "notes_on_the_results": {"notes": ["Relaxing forms new B–B bonds of 1.80 Å.", "Another cut of this face gives 2.81 J/m², as the mean of its two sides."]}, "run_times": {"this_property": ["The learned potential PET-OMat, first guess at the structure, which DFT may not use (6 atoms): 8 s on 4 vCPUs (Intel Xeon).", "The learned potential PET-OMat, screening and relaxations of candidate slabs, 3 runs (at most 96 atoms): from 50 s (1 face) to 3.9 min (11 faces) on 16 vCPUs (AMD EPYC), summing to 5.7 min.", "Our DFT code, r²SCAN relaxation in a fixed cell, 5 runs (spin-polarised, cell with vacuum): from 73 s (24 atoms, 64 k-points, 5 steps) to 6.0 min (60 atoms, 35 k-points, 8 steps) on 16 vCPUs (AMD EPYC), summing to 18 min.", "Our DFT code, r²SCAN single point, 10 runs (spin-polarised): from 14 s (6 atoms, 2,783 k-points) to 6.2 min (60 atoms, 60 k-points, cell with vacuum) on 16 vCPUs (AMD EPYC), summing to 22 min.", "Together these used 12 vCPU-hours.", "These runs were for 5 cuts of its faces together."]}}